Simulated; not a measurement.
{"title": "Nb dissolved in Mo", "series": ["Guests in Mo, on the host's site", "Nb in elemental metals, on the host's site"], "method": "Plane-wave PAW DFT in our DFT code, in a neutral periodic cell of the ideal crystal, of fixed size, at 0 K, with no zero-point energy or spin–orbit coupling. The learned potential PET-OMat-S 1.0 proposed starting structures, and gives none of the values. r²SCAN relaxed them with quicker settings: a 2×2×2 k-mesh, a smearing of 0.2 eV, coarser grids, larger cores for a host's late metals, and plane waves that fade out around 390 eV. r²SCAN's energies are single points at those structures, on a 5×5×5 mesh (interpolated from a coarser one) with that cutoff at 450 eV and a search for lower electronic and magnetic states, and are extrapolated from a smearing of 0.1 eV to none. PBEsol, RPBE and optB86b-vdW gave single points on the coarse mesh, with spin only where r²SCAN has moments and with those structures stretched to each one's own lattice, and take r²SCAN's correction for the mesh.", "definitions": "A solution energy is that of putting one guest atom in the crystal, and is positive where that costs energy. The guest comes from body-centred cubic Nb. A removed host atom joins the host. A relaxation volume is by how much the defect would swell a free crystal, from the cell's pressure. The strain energy is roughly what that swelling would take off the solution energy, and hasn't been taken off. A route's highest saddle includes the making of any vacancy, and so is its activation energy in equilibrium, along its easiest direction. Routes and sites that aren't listed aren't compared, and may be lower.", "known_errors": "These solution energies haven't been checked against measurements. In metals, solutes' activation energies by vacancies were on average 6% off the measured ones, and their differences 74%. That misses our mark for the differences. In tests, a final mesh 1.6 times as dense moved 9 solution energies by 0.03 eV on average (0.9% of their size, and 0.06 eV at most). Cells of twice the size moved 15 solution energies by 0.05 eV on average (1.4% of their size, and 0.19 eV at most). VASP in our DFT code's place moved 9 solution energies by 0.01 eV on average (0.3% of their size, and 0.03 eV at most).", "host": {"name": "Mo", "structure": "body-centred cubic", "space_group": "Im-3m (229)", "r²SCAN lattice constants, Å": [3.151, 3.151, 3.151], "r²SCAN bulk modulus, GPa": 273, "supercell": "108 sites, at least 13.37 Å from their images"}, "sites": {"on the Mo site": {"solution energy, eV": {"r²SCAN": -0.4, "PBEsol": -0.37, "RPBE": -0.37, "optB86b-vdW": -0.37}, "agreement": "r²SCAN, PBEsol, RPBE and optB86b-vdW put it from -0.40 to -0.37 eV, a spread of 8% of r²SCAN's value.", "in r²SCAN": {"guest's nearest atoms' distances, Å": {"Mo": [2.75, 2.75, 2.75, 2.75, 2.75, 2.75, 2.75, 2.75, 3.16, 3.16, 3.16, 3.16, 3.16, 3.16]}, "guest's Bader charge, e": 0.69, "guest's Bader volume, Å³": 14.0, "guest's moment, μB": 0.0, "relaxation volume, Å³": 2.0, "those distances in the perfect crystal, Å": {"Mo": [2.73, 2.73, 2.73, 2.73, 2.73, 2.73, 2.73, 2.73, 3.15, 3.15, 3.15, 3.15, 3.15, 3.15]}, "guest's distance from the site, Å": 0.0, "largest move of a host atom, Å": 0.02, "strain energy of the fixed cell, eV": 0.0, "atoms around the guest (x y z from it, Å)": "Mo 1.59 -1.59 1.59; Mo -1.59 -1.59 1.59; Mo -1.59 -1.59 -1.59; Mo 1.59 1.59 1.59; Mo 1.59 -1.59 -1.59; Mo -1.59 1.59 1.59; Mo -1.59 1.59 -1.59; Mo 1.59 1.59 -1.59; Mo 0.00 0.00 3.16; Mo 3.16 0.00 0.00; Mo 0.00 -3.16 0.00; Mo -3.16 0.00 0.00; Mo 0.00 0.00 -3.16; Mo 0.00 3.16 0.00"}}}, "compared": {"each route's highest saddle over the guest on its lowest site, eV": {"by vacancies": {"r²SCAN": 4.49, "PBEsol": 4.25, "RPBE": 4.01, "optB86b-vdW": 4.12}}}, "run_times": ["r²SCAN relaxation of the perfect supercell, in our DFT code (108 atoms): 127 s on 16 vCPUs (AMD EPYC).", "r²SCAN single points at the full cutoff, on the fine mesh with a search for lower electronic states, and on the coarse mesh, in our DFT code, 2 runs (108 atoms): 882 to 1,377 s each on 16 vCPUs (AMD EPYC).", "single points in PBEsol, RPBE, optB86b-vdW, in our DFT code, 2 runs (108 atoms): 174 to 804 s each on 8 vCPUs (AMD EPYC, Intel Xeon).", "relaxations of a reference crystal or molecule in each functional, in our DFT code, 4 runs (1 atoms): 4 to 11 s each on 8 vCPUs (AMD EPYC).", "a search for single sites' forms with the learned potential PET-OMat-S 1.0, which only proposes structures (108 atoms): 35 s on 4 vCPUs (Intel Xeon).", "r²SCAN relaxations of one site, in our DFT code (108 atoms): 300 s on 8 vCPUs (Intel Xeon)."]}